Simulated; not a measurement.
{"formula": "Rb2TbScTe4", "space_group": "P2/m", "property": "point defect", "of": {"defect": "Tb on Rb's site", "site": ["Rb", "1e", 0.5, 0.5, 0]}, "method": {"name": "HSE06 supercell at one k-point, with the atoms held where r²SCAN+rVV10 left them after a search in PBEsol, and corrected for its size, with the 4f electrons of Tb held in the core, as many as Tb³⁺ has", "program": "VASP 6.6.1, with our DFT code for the band gap and the permittivities, and pydefect 0.10.1 for the correction", "known_error": "This sort of defect wasn't checked systematically, but donors' levels deeper than 0.1 eV were 0.3 eV from measured ones on average, and anion vacancies' 0.5 eV; any level at which the 4f shell of Tb gains or loses an electron is missing, and so is any charge that needs one."}, "notes": ["Charges from +2 to −2 were calculated, in a supercell of 48 atoms whose images lie 9.8 Å apart. There, at one mean-value k-point, away from Γ, VASP relaxed 19 defect structures with PBEsol, and then, with r²SCAN+rVV10, the best at each charge that the defect held. A relaxation stops, often at its first step in the second functional, once it is predicted to gain under 4 meV more in the first or 8 meV in the second, and that gain is counted. One that runs out of steps may have up to 50 meV left. The size correction (after Kumagai and Oba) uses a static permittivity of 7.8 to 15.7 by axis. Of two sites it is on the one that is lowest at a charge of +2, by 0.19 eV in PBEsol. Its other charges were started only there, and on another site its levels may differ.", "Each charge's spin was chosen at a k-point that splits degenerate levels, and in PBEsol unless another came close there, so a higher one may be the true one. Only the nearest neighbours are listed, so longer bonds may be left out.", "The remaining notes are on the crystal's structure and ground state.", "Tb is calculated as trivalent, with its 4f electrons held in the core, so their moment and levels are left out. Its PAW file is pslibrary's, regenerated with an added f projector that was set by agreement with VASP.", "The gap in r²SCAN+rVV10 is typically 20 to 30% too narrow, by our tests."], "caution": "Some of these results are doubtful; see the notes after them.", "structure": {"cell": {"a": 7.626, "b": 4.399, "c": 8.792, "beta": 106.77}, "sites": [["Rb", "1a", 0, 0, 0], ["Rb", "1e", 0.5, 0.5, 0], ["Tb", "1f", 0, 0.5, 0.5], ["Sc", "1g", 0.5, 0, 0.5], ["Te", "2m", 0.2438, 0, 0.6996], ["Te", "2n", 0.2789, 0.5, 0.3059]], "relaxed_in": "r²SCAN+rVV10", "starting_structure": "a calculated one from the Alexandria database"}, "values": {"host_band_gap_eV": 1.72, "stable_charges": [2, 1, 0], "transition_levels": [{"charges": "+2/+1", "above_valence_band_eV": 1.2, "below_conduction_band_eV": 0.51}, {"charges": "+1/0", "above_valence_band_eV": null, "below_conduction_band_eV": null}]}, "ground_state": {"method": "r²SCAN+rVV10", "program": "our DFT code", "energy_above_hull_meV_per_atom": 8, "magnetic_order_without_4f_moments": "none"}, "notes_on_the_results": {"notes": ["VASP then ran HSE06 on five of the defect's structures and on the perfect cell, with the atoms held. Those are the states that were stable in r²SCAN or might become so, and the hybrid hasn't tested any other charge. The valence-band top is the perfect cell's highest level, moved by r²SCAN's step from its k-point to the true top, and the gap of 1.7 eV is HSE06's by our DFT code. Spin–orbit coupling is left out, and may narrow that gap by up to a few tenths of an eV. The 4f electrons of Tb are held in the core, so any band edge, level or trapping that they would bring is left out.", "A carrier is widely spread in the hybrid. In so small a cell its exchange with itself and the size correction then make its level too deep, so that isn't settled.", "As the Fermi level rises through the gap, the defect's charge goes from +2 to +1, then 0. (+2/+1) lies 1.20 eV above the valence-band top and 0.51 eV below the conduction-band bottom. (+1/0) isn't settled, and came out 1.63 eV above the valence-band top and 0.09 eV below the conduction-band bottom. No negative state was found to be stable in the gap (though the crossing (0/−1) lies only 0.16 eV inside the conduction band).", "Counting from the valence-band top, the study from r²SCAN+rVV10's energies, in the same gap, has (+2/+1) at 1.14 eV; (+1/0) unsettled at 1.68 eV. That study's energy at a charge of +1 isn't plain r²SCAN's, whose self-interaction tends to spread a carrier. The trapped electron's energy is taken from its orbital, as calculated in the same structure without that carrier. Not all of that study's levels are settled.", "At a charge of +2, it has 6 Te at 3.23 to 3.35 Å, where Rb had 6 Te at 3.56 Å. At a charge of +1, with one unpaired electron and 48% of the atoms' spin on one Tb, it has 6 Te at 3.24 to 3.36 Å, where Rb had 6 Te at 3.56 Å. At a charge of 0, with two unpaired electrons and 43% of the atoms' spin on two Tb, it has 6 Te at 3.29 to 3.36 Å, where Rb had 6 Te at 3.56 Å.", "At a charge of 0 a carrier has a wide orbital, which in so small a cell gains up to 0.08 eV too much by exchange with itself, so it may be bound that much less. With self-interaction taken out, the study in r²SCAN traps an electron 0.57 eV from the conduction-band bottom, at a charge of +1. Methods can differ by half an eV or more on such a carrier, even on one structure."]}, "run_times": {"this_property": ["Our DFT code, r²SCAN single point, 2 runs (8 atoms): 7 s (36 k-points) and 17 s (140 k-points) on 4 vCPUs (Intel Xeon).", "Our DFT code, r²SCAN single point with band energies (8 atoms, 36 k-points, bands at 96 k-points): 14 s on 16 vCPUs (Intel Xeon).", "Our DFT code, r²SCAN single point with band energies, 2 runs (8 atoms): 12 s (36 k-points, bands at 21 k-points) and 13 s (72 k-points, bands at 4 k-points) on 4 vCPUs (Intel Xeon).", "Our DFT code, HSE06 single point with band energies (8 atoms, 48 k-points, bands at 1 k-point): 1.9 min on 16 vCPUs (Intel Xeon).", "Our DFT code, r²SCAN DFPT Γ-point phonons, permittivity and Born charges with their ground state (8 atoms, 80 k-points, 384-point k-mesh for the field's response in a reduced basis, 672-point k-mesh for the sum of the electric susceptibility): 9.0 min on 16 vCPUs (Intel Xeon).", "pydefect, finite-size charge corrections, 28 runs: 2 to 6 s each on 4 vCPUs (AMD EPYC), summing to 79 s.", "Its runs, timed or not, include those on the perfect crystal, and the semilocal search for the defect's structures."]}}